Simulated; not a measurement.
{"formula": "Ca3NiCu3", "space_group": "C2/m", "property": "orbital make-up of the electronic states", "method": {"name": "r²SCAN, with Löwdin's projections of the states", "program": "our DFT code", "known_error": "In our tests on 61 crystals, our DFT code and VASP agreed within 0.05 eV on a centre and 1 point on a share nine times in ten, but another choice of orbitals often changes a share by 10 to 60% of itself, and typically moves a centre by 0.1 eV, or by 0.3 for an early metal's d and 0.7 for a metal's p."}, "notes": ["Our DFT code projects the states on free atoms' orbitals, made orthogonal by Löwdin's method, and our own script averages over energy, so counts and shares are approximate.", "A shell's centre is the mean energy of the middle 80% of its filled states, over all its element's atoms, and its marks are the means around their 10% and 90% points. Its count includes its share of the bonds, so a formally empty shell has one too.", "Energies are from the Fermi level, and states are counted down to −12 eV. A shell may have gaps between its marks, so its centre is a mean and needn't be a level. Weight in a distant band can pull a mark far out, and the centre too.", "Densities of states are of both spins, and are converged to about 5%, except beside narrow peaks and in dips. Those at the Fermi level are averaged over about 0.1 eV, so beside a steep edge they take in its tail.", "The empty d shell of Ca is projected on for the shares, and not for the counts.", "The d shell of Ca is wide enough to take in part of the neighbours' states, so its weight at the Fermi level can be too high."], "caution": "Some of these results are doubtful; see the notes after them.", "structure": {"cell": {"a": 10.536, "b": 4.046, "c": 14.507, "beta": 107.46}, "sites": [["Ca", "4i", 0.0158, 0, 0.3872], ["Ca", "4i", 0.1109, 0, 0.9218], ["Ca", "4i", 0.2422, 0, 0.2369], ["Ni", "4i", 0.2791, 0, 0.6234], ["Cu", "4i", 0.3024, 0, 0.4638], ["Cu", "4i", 0.4094, 0, 0.9231], ["Cu", "4i", 0.46, 0, 0.7685]], "relaxed_in": "r²SCAN", "starting_structure": "a calculated one from the Alexandria database"}, "values": {"filled_shells": {"Ni 3d": {"electrons_per_atom": 9.1, "centre_eV": -1.43, "lower_mark_eV": -3.0, "upper_mark_eV": -0.8}, "Cu 3d": {"electrons_per_atom": 9.8, "centre_eV": -3.03, "lower_mark_eV": -3.6, "upper_mark_eV": -2.2}}, "states_at_the_fermi_level_per_eV_per_atom": 0.44, "mean_states_per_eV_per_atom_in_ranges_from_the_fermi_level": {"−1.5 to 0 eV": 0.99, "−0.3 to 0 eV": 0.42, "0 to 0.3 eV": 0.5, "0 to 1.5 eV": 0.63}, "shares_at_the_fermi_level_percent": {"Ca 3d": 34, "Ni 3d": 16, "Cu 3d": 7, "the rest": 44}, "states_at_the_fermi_level_per_eV_per_atom_of_its_element": {"Ca 3d": 0.35, "Ni 3d": 0.48, "Cu 3d": 0.071}}, "ground_state": {"method": "r²SCAN", "program": "our DFT code", "energy_above_hull_meV_per_atom": 35, "magnetic_order": "none"}, "notes_on_the_results": {"notes": ["Within 1.5 eV of the Fermi level the density of states, per eV and atom and averaged over about 0.1 eV, is highest (1.99) at −1.10 eV. It stays above half of that from −1.63 to −0.78 eV, which reaches beyond those 1.5 eV. Within 1.5 eV of the Fermi level it is lowest (0.41) at −0.15 eV.", "The rest of the states lies in shells that aren't named, such as most elements' outer s, or in no orbital, as between the atoms. At the Fermi level it is so large that the named shells are a poor description. Most metals' empty p shells aren't projected on, so their neighbours' counts and shares take in part of that weight."]}, "run_times": {"this_property": ["Our DFT code, r²SCAN single point with density of states, 2 runs (14 atoms, 10×10×10 k-mesh, 18×18×18 k-mesh for the density of states): 5.0 to 5.7 min each on 16 vCPUs (AMD EPYC).", "Of these, the runs added for the analysis of the shells (methods run: r²SCAN) used 80 vCPU-minutes.", "Of these, the runs added for the analysis of the Fermi level (methods run: r²SCAN) used 92 vCPU-minutes.", "A calculation may also rest on runs that weren't added for it."]}}